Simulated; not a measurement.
{"formula": "Y2ZnGa2", "space_group": "P4/mbm", "property": "Bader charges", "method": {"name": "r²SCAN, with Bader's analysis of the density", "program": "our DFT code", "known_error": "In our tests on over 100 crystals, our DFT code's and VASP's mean charges of an element differed by 0.01 e in the median, and by about 0.3 e at most, in perchlorates, where our DFT code's match a calculation with all the electrons."}, "notes": ["A Bader charge is not an oxidation state: in a salt it's usually smaller, and in an alloy it also counts how the atoms share the space.", "Our own script averages the atoms' charges, and gives any maximum of the density on a bond between two like atoms of a non-metal or metalloid to those atoms.", "Electrons between the atoms, as in an electride, count as an atom's unless the density has a maximum there."], "structure": {"cell": {"a": 6.918, "c": 4.495}, "sites": [["Y", "4g", 0.1715, 0.6715, 0], ["Zn", "2b", 0, 0, 0.5], ["Ga", "4h", 0.367, 0.867, 0.5]], "relaxed_in": "r²SCAN", "starting_structure": "a calculated one from the Alexandria database"}, "values": {"mean_charges_e": {"Y": 1.52, "Zn": -0.65, "Ga": -1.2}, "mean_basin_volumes_Å3": {"Y": 17.2, "Zn": 23.6, "Ga": 24.8}}, "ground_state": {"method": "r²SCAN", "program": "our DFT code", "energy_above_hull_meV_per_atom": 89, "magnetic_order": "none"}, "notes_on_the_results": {"notes": ["The remaining notes are on the crystal's structure and ground state.", "Another structure of this formula, one from Alexandria in space group C2/m, lies 66 meV per atom below the crystal."]}, "run_times": {"this_property": ["Our DFT code, r²SCAN single point with Bader charges (10 atoms, 400 k-points): 37 s on 4 vCPUs (Intel Xeon)."]}}